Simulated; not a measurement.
{"step": "Ir(cyclo[CCH2CH2CHCHCH2CH2CH])(Cp)* → Ir(Cp)* + cyclo[CCH2CH2CHCHCH2CH2CH]*", "abbreviations": {"Cp": "cyclopentadienyl, C5H5"}, "face": "Ir(111)", "about": "Part of a network of reactions for the thermal atomic layer deposition of Ir on itself. The slab was cut from the crystal at rev-vdW-DF2's lattice (a = 3.859 Å), and is 11.1 Å thick, with its lowest 67% of atoms held. In rev-vdW-DF2's tests of this slab with Cl, CO and an adatom, a finer k-mesh than the energies' moved an energy of adsorption by up to 0.02 eV (1.0%), a wider cell (where the site was the same) by 0.05 eV (2.3%), and more held layers by 0.06 eV (2.9%), where the percentages are of those energies' mean size.", "method": "Plane-wave PAW DFT in our DFT code. rev-vdW-DF2 made the structures and vibrations, from starts that learned potentials proposed, and r²SCAN+rVV10, optB88-vdW and RPBE are single points on those structures. optB88-vdW is close kin to rev-vdW-DF2, so their agreement shows little, and RPBE has no dispersion, so it binds large fragments too weakly. A star marks what is adsorbed. Each fragment is alone in its cell on a clean face, where a film that grows is crowded and rough. Energies are electronic, with no zero-point energy unless they say so. The slab is Ir150, with its lowest 100 atoms held, in a cell of 1.61 nm² by 30 Å, with a dipole correction. Its k-mesh is 2×2 shifted for structures and 3×3 shifted for energies, which are extrapolated from a Gaussian smearing of 0.2 eV. Each energy had a search for lower electronic states. rev-vdW-DF2's also tested for a magnet, and the other methods have spin only where it found one. Wavenumbers are with the slab held still, so by the reduced mass the stretch of a bond to one of its atoms is too low, by up to about half where that atom is much the lighter. Reactants and products are each at their lowest found, and apart, from runs that aren't among those timed here. Atoms count as bonded within 1.22 times the sum of their covalent radii plus 0.1 Å, and hollows of different stacking aren't told apart.", "search": "The learned potential PET-MAD began 64 scans, and refined the lowest. Another learned potential climbed from 32 copies of the lowest tops. DFT tried 1 of the lowest paths, and a lower one may exist. Moves between sites and conformers are taken to be faster than the step. One calculator jumped between all these structures, which is the likely cause of any warning on its trajectory's energy.", "known_errors": ["Against 15 barriers of small molecules on Ru, Rh, Ir and NiAl, derived from measurements (three are those of functionals that match molecular beams, one of them RPBE), the mean absolute error was 0.41 eV (46% of the mean size) in rev-vdW-DF2, 0.50 (55%) in r²SCAN+rVV10, 0.35 (39%) in optB88-vdW and 0.16 (18%) in RPBE. On average rev-vdW-DF2 put the 7 from the gas 0.56 eV (77%) too low, the 5 splittings on the surface 0.29 eV (31%) too low and the 3 recombinations 0.28 eV (22%) too high. In rev-vdW-DF2, 29 differences between them of over 0.2 eV (0.87 on average) were 58% off, and 86% had the right sign. So rev-vdW-DF2 missed our pass mark (0.2 eV and 25%, with differences under 50% off and 85% right in sign). RPBE met it. Trends between faces are barely tested. No measured case had a halogen, a precursor or a large ligand, or was on Mo or a silicide.", "In all 26 whole reactions that were checked against tabulated enthalpies (of metal halides, carbonyls and RuO₄), all four methods put the way from the gaseous precursor to the film too far uphill, by a mean 1.6 to 1.9 eV a molecule (47% to 57% of the mean size). Their spread doesn't show this error, and how it's shared among the steps is unknown.", "A random 162 steps were searched again on PET-MAD alone, about three times as hard and from another seed. In rev-vdW-DF2 its top was over 0.1 eV lower (about 14% of a typical barrier) in 24, and that much higher in 11. Only 10 of the lower ones were converged saddles that lead to the products, and those were at most 0.5 eV lower.", "As a test of the program alone, VASP made r²SCAN+rVV10 single points on the same structures for 1099 steps of smaller fragments without spin. Its barriers differed from our DFT code's by a mean 0.004 eV (0.6% of their mean size), and by at most 0.03."], "outcome": "In DFT a rough band between a minimum of the reactants and one of the products showed no saddle above both, so the top is the highest minimum on it.", "top_above_the_reactants_eV": {"rev-vdW-DF2": 1.39, "r²SCAN+rVV10": 1.49, "optB88-vdW": 1.34, "RPBE": 1.25, "range": "0.24 eV, 18% of their mean size (0.15 eV without RPBE)"}, "reaction_energy_eV": {"rev-vdW-DF2": 0.15, "r²SCAN+rVV10": 0.13, "optB88-vdW": 0.16, "RPBE": -0.21, "range": "0.37 eV, 228% of their mean size (0.03 eV without RPBE)", "signs": "differ, but only by RPBE's"}, "rates": {"about": "By transition-state theory, at kT/h over the highest in free energy of the top and the two sides, with no tunnelling, diffusion or count of equivalent paths. Where two fragments meet, a constant is per site, and is to be multiplied by both coverages. The adsorbate's atoms vibrate harmonically on a rigid slab, with imaginary modes and those under 50 cm⁻¹ raised to that, which understates the entropy of what is loosely bound.", "°C": [200, 300, 400], "forward": {"rev-vdW-DF2_zero_point_change_to_the_top_eV": -0.09, "rev-vdW-DF2_prefactor_over_the_top_at_300_°C_per_s": "1.2e+14", "log10_rate_constant_per_s": {"rev-vdW-DF2": [0.0, 2.6, 4.4], "r²SCAN+rVV10": [-1.0, 1.8, 3.7], "optB88-vdW": [0.5, 3.0, 4.8], "RPBE": [1.5, 3.8, 5.5], "range": [2.5, 2.0, 1.8], "range_without_RPBE": [1.5, 1.2, 1.1]}}, "backward": {"rev-vdW-DF2_zero_point_change_to_the_top_eV": -0.05, "rev-vdW-DF2_prefactor_over_the_top_at_300_°C_per_s": "2.2e+12", "log10_rate_constant_per_s": {"rev-vdW-DF2": [-0.3, 1.9, 3.6], "r²SCAN+rVV10": [-1.6, 0.9, 2.6], "optB88-vdW": [0.2, 2.4, 3.9], "RPBE": [-2.7, 0.0, 1.9], "range": [2.9, 2.4, 2.0], "range_without_RPBE": [1.8, 1.5, 1.3]}}}, "in_rev-vdW-DF2": {"apart": {"Ir(cyclo[CCH2CH2CHCHCH2CH2CH])(Cp)*": "Ir to 4 Ir; C to 1 Ir (×5)", "Ir(Cp)*": "Ir to 3 Ir", "cyclo[CCH2CH2CHCHCH2CH2CH]*": "C to 2 Ir; C to 1 Ir (×3)"}, "along_the_path": {"before": {"eV_against_the_top_on_the_structures_mesh": -0.48, "parting_Ir1–C13_Å": 2.42, "bonded": "Ir to 3 Ir; C to 1 Ir (×6)"}, "top": {"eV_against_the_top_on_the_structures_mesh": 0.0, "parting_Ir1–C13_Å": 3.6, "bonded": "Ir to 3 Ir; C to 1 Ir (×5); C to 2 Ir"}, "after": {"eV_against_the_top_on_the_structures_mesh": 0.0, "parting_Ir1–C13_Å": 3.6, "bonded": "Ir to 3 Ir; C to 1 Ir (×5); C to 2 Ir"}}, "at_the_top": {"bonds_to_the_slab_Å": {"Ir1–Ir(s)": [2.39, 2.48, 2.8], "C2–Ir(s)": [2.17], "C4–Ir(s)": [2.12], "C6–Ir(s)": [2.23], "C8–Ir(s)": [2.21], "C12–Ir(s)": [2.1, 2.13], "C13–Ir(s)": [2.12]}, "own_bonds_Å": {"C2–C4": 1.51, "C4–C6": 1.49, "C6–C8": 1.44, "Ir1–C10": 2.04, "C2–C10": 1.51, "C8–C10": 1.51, "C12–C13": 1.5, "C13–C15": 1.53, "C15–C18": 1.55, "C18–C21": 1.51, "C21–C23": 1.34, "C23–C25": 1.5, "C12–C28": 1.52, "C25–C28": 1.54}, "bader_charge_e": -0.35, "bader_charges_e": {"Ir1": 0.07, "C2": -0.08, "C4": -0.09, "C6": -0.09, "C8": -0.08, "C10": -0.12, "C12": -0.21, "C13": -0.09, "C15": 0.04, "C18": 0.05, "C21": -0.04, "C23": -0.05, "C25": 0.03, "C28": 0.05}, "work_function_eV": {"clean": 5.75, "with_it": 4.6}, "d_band_centre_of_the_bonded_atoms_when_clean_eV": -2.13, "largest_move_of_a_slab_atom_Å": 0.23, "wavenumbers_cm-1": "38 63 78 91 106 126 154 159 178 194 227 246 258 270 310 339 343 350 406 426 450 504 530 545 615 633 671 698 736 747 776 804 832 846 855 857 871 880 894 903 929 939 941 966 968 970 983 993 1005 1017 1036 1062 1094 1131 1145 1146 1183 1208 1211 1222 1247 1252 1273 1283 1293 1306 1309 1334 1378 1383 1386 1394 1457 1652 2771 2773 2780 2807 2834 2903 2938 2946 2957 2991 2993 3003 3027 3036 3036 3081", "structure_Å": "Ir1 0.00 0.00 1.91; C2 -2.64 -1.28 2.23; H3 -2.43 -2.25 2.70; C4 -4.09 -0.90 2.10; H5 -4.83 -1.43 2.72; C6 -4.10 0.59 2.17; H7 -5.00 1.15 2.45; C8 -2.77 1.09 2.38; H9 -2.57 2.08 2.80; C10 -1.87 -0.08 2.73; H11 -1.61 -0.11 3.82; C12 2.72 2.54 1.75; C13 1.47 3.29 2.08; H14 0.71 2.60 2.51; C15 1.54 4.55 2.93; H16 0.52 4.96 3.03; H17 2.14 5.33 2.40; C18 2.17 4.34 4.33; H19 3.26 4.27 4.23; H20 1.99 5.26 4.92; C21 1.61 3.15 5.07; H22 0.86 3.38 5.83; C23 1.89 1.86 4.88; H24 1.35 1.14 5.52; C25 2.83 1.17 3.92; H26 2.26 0.38 3.39; H27 3.57 0.61 4.52; C28 3.59 1.99 2.87; H29 4.16 2.81 3.34; H30 4.37 1.33 2.43; Ir(s) -1.83 -1.26 0.22; Ir(s) 1.00 -1.28 0.03; Ir(s) -0.48 1.34 -0.02; Ir(s) -4.56 -1.21 0.06; Ir(s) -3.21 1.22 0.22; Ir(s) 2.26 1.18 0.18; Ir(s) 3.63 3.51 0.11; Ir(s) 0.88 3.60 0.06"}}, "notes": ["Whatever has over nine atoms other than H is in a wider cell than the rest. Each energy is taken against its own cell's clean slab."], "doubts": ["Some of these results are doubtful; see the notes after them."], "notes_on_the_results": {"doubts": ["Ir(cyclo[CCH2CH2CHCHCH2CH2CH])(Cp)* has a ring that lies on the slab, and holds its Ir by only one carbon, so it's well on the way to splitting."]}, "run_times": ["a search for a fragment's poses with the learned potential PET-MAD (180 atoms): 1,778 s on 16 vCPUs (AMD EPYC).", "a search for a step's saddles with the learned potential PET-MAD (180 atoms): 9,660 s on 16 vCPUs (AMD EPYC).", "rev-vdW-DF2 search for a saddle and its ends in our DFT code, with the learned potential PET-MAD choosing the steps (180 atoms): 13,690 s on 16 vCPUs (AMD EPYC).", "rev-vdW-DF2 relaxation of a slab in our DFT code (150 atoms): 177 s on 16 vCPUs (AMD EPYC).", "a run of our DFT code that needed more memory, 2 runs (150 to 180 atoms): 260 to 276 s each on 16 vCPUs (AMD EPYC).", "rev-vdW-DF2 single point on a slab in our DFT code, with a search for lower electronic states, 2 runs (150 to 180 atoms): 774 to 962 s each on 32 vCPUs (AMD EPYC).", "r²SCAN+rVV10 single point on a slab in our DFT code, with a search for lower electronic states, 2 runs (150 to 180 atoms): 475 to 644 s each on 16 vCPUs (AMD EPYC).", "optB88-vdW single point on a slab in our DFT code, with a search for lower electronic states, 2 runs (150 to 180 atoms): 189 to 370 s each on 16 vCPUs (AMD EPYC).", "RPBE single point on a slab in our DFT code, with a search for lower electronic states, 2 runs (150 to 180 atoms): 123 to 260 s each on 16 vCPUs (AMD EPYC).", "rev-vdW-DF2 single point on a slab in our DFT code, with a search for lower electronic states (150 atoms): 111 s on 16 vCPUs (AMD EPYC).", "searches for saddles and their ends with a learned potential, and not DFT (180 atoms): 29 s on one shared H100.", "rev-vdW-DF2 force constants of an adsorbate by finite differences in our DFT code, 5 runs (180 atoms): 2,038 to 2,859 s each on 16 vCPUs (AMD EPYC)."]}